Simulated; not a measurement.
{"formula": "CaNiSb", "space_group": "I4_1md", "property": "Bader charges", "method": {"name": "r²SCAN, with Bader's analysis of the density", "program": "our DFT code", "known_error": "In our tests on over 100 crystals, our DFT code's and VASP's mean charges of an element differed by 0.01 e in the median, and by about 0.3 e at most, in perchlorates, where our DFT code's match a calculation with all the electrons."}, "notes": ["A Bader charge is not an oxidation state: in a salt it's usually smaller, and in an alloy it also counts how the atoms share the space.", "Our own script averages the atoms' charges, and gives any maximum of the density on a bond between two like atoms of a non-metal or metalloid to those atoms.", "Electrons between the atoms, as in an electride, count as an atom's unless the density has a maximum there.", "The values leave out spin–orbit coupling."], "caution": "The crystal's structure or ground state is in some doubt; see the notes after the results.", "values": {"mean_charges_e": {"Ca": 1.42, "Ni": -0.54, "Sb": -0.88}, "mean_basin_volumes_Å3": {"Ca": 14.4, "Ni": 20.6, "Sb": 32.9}}, "structure": {"cell": {"a": 4.291, "c": 14.765}, "sites": [["Ca", "4a", 0, 0, 0], ["Ni", "4a", 0, 0, 0.4158], ["Sb", "4a", 0, 0, 0.5829]], "relaxed_in": "r²SCAN", "starting_structure": "a calculated one from the Alexandria database"}, "ground_state": {"method": "r²SCAN", "program": "our DFT code", "energy_above_hull_meV_per_atom": 46, "magnetic_order": "none"}, "notes_on_the_results": {"notes": ["The remaining notes are on the crystal's structure and ground state.", "Another structure of this formula, one built by analogy with a form of CaPdSb, in space group Pnma, lies 31 meV per atom below the crystal."]}, "run_times": {"this_property": ["Our DFT code, r²SCAN single point with Bader charges (6 atoms, 800 k-points): 30 s on 4 vCPUs (AMD EPYC)."]}}